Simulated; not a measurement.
{"formula": "TaCo3Zn2", "space_group": "Cmmm", "property": "magnetocrystalline anisotropy and orbital moments", "method": {"name": "r²SCAN with spin–orbit coupling, in the projected form, by second variation, summed by tetrahedra, without the spins' canting", "program": "dft", "known_error": "On 20 ferromagnetic metals in our tests, given their measured structures and orders, it had the measured easy direction for 16 and the anisotropy constant within a factor of two for 10, but another order can reverse its sign. r²SCAN has no unique form for spins that can tilt. On 60 random magnets with small cells, in the DFT code but with smearing, older PAW data and coarser k-meshes, the spin–orbit part in its multicollinear form, which we trust less, differed from the projected form's by a median of 21%, and had the other sign for 6."}, "notes": ["With so heavy an element, second variation can be a third off a self-consistent result.", "The anisotropy is for 0 K, and includes the dipolar energy. We haven't tested the orbital moments against measurements.", "The remaining notes are on the crystal's structure and ground state.", "r²SCAN puts the magnetic metals Cr, Fe and Co too low in energy beside many of their compounds, so one that has been made can seem unstable, most of all where that element is among its competing phases.", "r²SCAN can give a metal moments that are too large, or that the real one lacks, and can choose the wrong order."], "values": {"anisotropy_constant_MJ_per_m3": 0.42, "anisotropy_energy_meV_per_magnetic_atom": 0.065, "easy_axis": "c", "hard_axis": "b", "direction_is_clear_of_the_k_point_error": true, "orbital_moments_μB": {"spins along c": {"Co1": 0.061, "Co2": 0.059}, "spins along a": {"Co1": 0.06, "Co2": 0.059}}}, "structure": {"cell": {"a": 4.21, "b": 12.616, "c": 5.668}, "sites": [["Ta", "4i", 0, 0.1593, 0], ["Co", "4k", 0, 0, 0.263], ["Co", "8n", 0, 0.331, 0.2506], ["Zn", "2b", 0.5, 0, 0], ["Zn", "2c", 0.5, 0, 0.5], ["Zn", "4j", 0, 0.1685, 0.5]], "relaxed_in": "r²SCAN", "starting_structure": "a calculated one from the Alexandria database"}, "ground_state": {"method": "r²SCAN", "program": "dft", "energy_above_hull_meV_per_atom": 43, "magnetic_order": "antiferromagnetic"}, "notes_on_the_results": {"notes": ["In the calculated order, spins are opposed in all of the Co1–Co1 pairs at 2.69 Å and in all of the Co2–Co2 pairs at 2.83 Å. An element's sites are numbered as they come in the structure. The real crystal's pattern can be another.", "Spin–orbit coupling is added to the collinear state by second variation. In r²SCAN the spin moments within atomic spheres are Co1 ±1.19, Co2 ±1.23 μB.", "The easiest direction is c. Spins along a cost 0.065 meV per magnetic atom more, and along b, the hardest, 0.149. The barrier between the first two is K = 0.42 MJ/m³, to within about 0.09 from the k-points and how they are summed.", "In meV per magnetic atom, the energy along a less that along c is made of +0.076 from spin–orbit coupling in second variation with smearing, +0.006 from removing the smearing and −0.017 from the dipolar fields between the atoms (without a sample's shape). Half the change in each element's spin–orbit energy is Ta +0.064, Co +0.027, Zn −0.012. That splits what two elements cause together equally between them, and would add up to the first part if second order were exact.", "Orbital moments are means over a site's atoms, projected on orthogonalised (Löwdin) atomic orbitals, in second variation, and positive where parallel to the atom's spin.", "The dipolar part is summed over the spin density of the run without spin–orbit coupling. It leaves out each atom's field on itself, taking an atom to be all the points that lie nearest to it. With touching spheres as the atoms, it would be −0.015 meV per magnetic atom, in place of −0.017.", "In its projected form, r²SCAN sees the spin density only along the direction that is being tested, so a tilt of the spins away from that direction has no exchange field. Symmetry lets the spins cant when they lie along some of these directions. The projected form leaves out the energy of that canting, which can exceed the whole anisotropy, and reverse its sign.", "The finest k-mesh has 8,505 points. The directions' energies are summed on it by tetrahedra, which have no smearing but converge more slowly with the k-mesh. The density, the spin and orbital moments and the elements' shares have a Gaussian smearing of 0.1 eV. The PAW data and the cutoff, of 561 eV, are the defaults of the DFT code."]}, "run_times": {"this_property": ["r²SCAN single point (12 atoms, 315 k-points, spin-polarised): 56 s on 8 vCPUs (Intel Xeon).", "NumPy and SciPy, dipolar sum over the spin density: 6 s on 8 vCPUs (Intel Xeon).", "r²SCAN single point with force-theorem magnetic anisotropy, continued from the converged state, 2 runs (12 atoms, 315 k-points, spin-polarised): 13 min (2,520-point k-mesh for the non-self-consistent bands) and 29 min (8,505-point k-mesh for the non-self-consistent bands) on 8 vCPUs (Intel Xeon).", "Together these used 5.8 vCPU-hours."]}}